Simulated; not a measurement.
{"series": "cyclo[CCCHCHCH]* → CHCHCCCH*, on the clean faces of conductors", "what_changes": "the face", "about": "These values are gathered from the members' own records, and the series may have further members that aren't given here. A pair of members is compared in the methods that have both. The methods disagree on it if two put it in opposite orders, each by more than any stated margin, and it's otherwise too close to tell if one is within that margin. Signs are counted likewise. A percentage is null where the mean size is within the margin. Agreement between methods doesn't show that they're right.", "quantities": [{"quantity": "the reaction's energy, in eV", "methods_and_checks": ["Plane-wave PAW DFT. rev-vdW-DF2 made the structures and vibrations, from starts that learned potentials proposed, and r²SCAN+rVV10, optB88-vdW and RPBE are single points on those structures. optB88-vdW is close kin to rev-vdW-DF2, so their agreement shows little, and RPBE has no dispersion, so it binds large fragments too weakly. A star marks what is adsorbed. Each fragment is alone in its cell on a clean face, where a film that grows is crowded and rough. Energies are electronic, with no zero-point energy unless they say so. Against 9 binding energies of H, O and small molecules on Ru, Rh and Ir, derived from measurements, the mean absolute error was 0.33 eV (29% of the mean size) in rev-vdW-DF2, 0.49 (43%) in r²SCAN+rVV10, 0.33 (29%) in optB88-vdW and 0.29 (25%) in RPBE. In rev-vdW-DF2, all of them were too strong. RPBE's error is mostly that of NH₃ and two alkanes, which it binds too weakly or not at all. In rev-vdW-DF2, 7 differences between them of over 0.2 eV (0.61 on average) were 25% off, and 100% had the right sign. So rev-vdW-DF2 missed our pass mark (0.2 eV and 25%, with differences under 50% off and 85% right in sign). Trends between faces are barely tested. No measured case had a halogen, a precursor or a large ligand, or was on Mo or a compound."], "members": [{"member": "CoSi(100)", "rev-vdW-DF2": 0.08, "r²SCAN+rVV10": 0.0, "optB88-vdW": 0.1, "RPBE": 0.04}, {"member": "CoSi₂(110)", "note": "cyclo[CCCHCHCH]* moves an atom of the slab by 0.76 Å, so it doesn't simply lie on the face as that was cut. CHCHCCCH* moves distant atoms of the slab by up to 0.44 Å, so its energy may include a change of the face itself.", "rev-vdW-DF2": 0.64, "r²SCAN+rVV10": 0.66, "optB88-vdW": 0.62, "RPBE": 0.62}], "agreement": {"margin": 0.05, "all methods but RPBE": {"on_each_member's_sign": {"agree": 1, "disagree": 0, "too_close_to_tell": 1}, "on_each_pair's_order": {"agree": 1, "disagree": 0}}, "all methods": {"on_each_member's_sign": {"agree": 1, "disagree": 0, "too_close_to_tell": 1}, "on_each_pair's_order": {"agree": 1, "disagree": 0}}, "r²SCAN+rVV10 against rev-vdW-DF2": {"on_each_member's_sign": {"agree": 1, "disagree": 0, "too_close_to_tell": 1}, "on_each_pair's_order": {"agree": 1, "disagree": 0}, "mean_difference": -0.03, "mean_absolute_difference_as_percent_of_the_mean_size": 13.9, "mean_absolute_difference_in_changes_between_members_as_percent_of_their_mean_size": 17.9}, "optB88-vdW against rev-vdW-DF2": {"on_each_member's_sign": {"agree": 2, "disagree": 0}, "on_each_pair's_order": {"agree": 1, "disagree": 0}, "mean_difference": 0.0, "mean_absolute_difference_as_percent_of_the_mean_size": 5.6, "mean_absolute_difference_in_changes_between_members_as_percent_of_their_mean_size": 7.1}, "RPBE against rev-vdW-DF2": {"on_each_member's_sign": {"agree": 1, "disagree": 0, "too_close_to_tell": 1}, "on_each_pair's_order": {"agree": 1, "disagree": 0}, "mean_difference": -0.03, "mean_absolute_difference_as_percent_of_the_mean_size": 8.3, "mean_absolute_difference_in_changes_between_members_as_percent_of_their_mean_size": 3.6}}}, {"quantity": "the barrier, as the rise from the reactants to the highest of them, the top and the products, in eV", "methods_and_checks": ["Plane-wave PAW DFT. rev-vdW-DF2 made the structures and vibrations, from starts that learned potentials proposed, and r²SCAN+rVV10, optB88-vdW and RPBE are single points on those structures. optB88-vdW is close kin to rev-vdW-DF2, so their agreement shows little, and RPBE has no dispersion, so it binds large fragments too weakly. A star marks what is adsorbed. Each fragment is alone in its cell on a clean face, where a film that grows is crowded and rough. Energies are electronic, with no zero-point energy unless they say so. Against 15 barriers of small molecules on Ru, Rh, Ir and NiAl, derived from measurements (three are those of functionals that match molecular beams, one of them RPBE), the mean absolute error was 0.41 eV (46% of the mean size) in rev-vdW-DF2, 0.50 (55%) in r²SCAN+rVV10, 0.35 (39%) in optB88-vdW and 0.16 (18%) in RPBE. On average rev-vdW-DF2 put the 7 from the gas 0.56 eV (77%) too low, the 5 splittings on the surface 0.29 eV (31%) too low and the 3 recombinations 0.28 eV (22%) too high. In rev-vdW-DF2, 29 differences between them of over 0.2 eV (0.87 on average) were 58% off, and 86% had the right sign. So rev-vdW-DF2 missed our pass mark (0.2 eV and 25%, with differences under 50% off and 85% right in sign). RPBE met it. Trends between faces are barely tested. No measured case had a halogen, a precursor or a large ligand, or was on Mo or a silicide."], "members": [{"member": "CoSi(100)", "note": "On a rigid slab the saddle has no imaginary mode, so its lowest one is left out of the rates.", "rev-vdW-DF2": 1.25, "r²SCAN+rVV10": 1.3, "optB88-vdW": 1.31, "RPBE": 1.34}, {"member": "CoSi₂(110)", "note": "cyclo[CCCHCHCH]* moves an atom of the slab by 0.76 Å, so it doesn't simply lie on the face as that was cut. CHCHCCCH* moves distant atoms of the slab by up to 0.44 Å, so its energy may include a change of the face itself. ", "rev-vdW-DF2": 1.93, "r²SCAN+rVV10": 1.84, "optB88-vdW": 2.11, "RPBE": 2.04}], "agreement": {"margin": 0.05, "all methods but RPBE": {"on_each_member's_sign": {"agree": 2, "disagree": 0}, "on_each_pair's_order": {"agree": 1, "disagree": 0}}, "all methods": {"on_each_member's_sign": {"agree": 2, "disagree": 0}, "on_each_pair's_order": {"agree": 1, "disagree": 0}}, "r²SCAN+rVV10 against rev-vdW-DF2": {"on_each_member's_sign": {"agree": 2, "disagree": 0}, "on_each_pair's_order": {"agree": 1, "disagree": 0}, "mean_difference": -0.02, "mean_absolute_difference_as_percent_of_the_mean_size": 4.4, "mean_absolute_difference_in_changes_between_members_as_percent_of_their_mean_size": 20.6}, "optB88-vdW against rev-vdW-DF2": {"on_each_member's_sign": {"agree": 2, "disagree": 0}, "on_each_pair's_order": {"agree": 1, "disagree": 0}, "mean_difference": 0.12, "mean_absolute_difference_as_percent_of_the_mean_size": 7.5, "mean_absolute_difference_in_changes_between_members_as_percent_of_their_mean_size": 17.6}, "RPBE against rev-vdW-DF2": {"on_each_member's_sign": {"agree": 2, "disagree": 0}, "on_each_pair's_order": {"agree": 1, "disagree": 0}, "mean_difference": 0.1, "mean_absolute_difference_as_percent_of_the_mean_size": 6.3, "mean_absolute_difference_in_changes_between_members_as_percent_of_their_mean_size": 2.9}}}]}